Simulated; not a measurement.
{"formula": "Sc2Cu2Ga", "space_group": "Immm", "property": "magnetic ground state among collinear orders", "method": {"name": "r²SCAN", "program": "dft", "known_error": "On metals with no moment on V to Ni or in an f shell in our tests, it told rightly whether a magnet has a net moment or is an antiferromagnet in 4 of 7, gave moments to 7 of 18 that have no magnetic order, and made weak magnets' moments several times too large. Its competing phases and elements may have used any of our builds. Put on one zero, their energies agreed within 0.13 meV per atom in nine of ten, but about one magnetic run in fifty ended in another state."}, "notes": ["The moments are spins alone, and a site's is that within a sphere whose radius is about 0.4 of its atom's shortest bond.", "The polarisation is averaged over about 0.1 eV."], "caution": "Some of these results are doubtful; see the notes after them.", "values": {"magnetic_order": "ferromagnetic", "kind_of_order_is_decided_in_this_method": false, "net_moment_μB_per_formula_unit": 0.61, "magnetisation_T": 0.085, "site_moments_μB": {"Sc": 0.16}, "spin_polarisation_at_fermi_level_percent": 12, "list_of_orders": [{"order": "parallel spins", "energy_meV_per_magnetic_atom": 0}, {"order": "no moments", "energy_meV_per_magnetic_atom": 5.0}]}, "structure": {"cell": {"a": 4.081, "b": 5.145, "c": 8.014}, "sites": [["Sc", "4i", 0, 0, 0.3001], ["Cu", "4g", 0, 0.2681, 0], ["Ga", "2b", 0, 0.5, 0.5]], "relaxed_in": "r²SCAN", "starting_structure": "a calculated one from the Alexandria database"}, "ground_state": {"method": "r²SCAN", "program": "dft", "energy_above_hull_meV_per_atom": 42}, "notes_on_the_results": {"notes": ["By their coarse meshes of k-points, the list's energies can be several meV off.", "The magnetic order is undecided, since the lowest states are too close to rank with confidence. One of them has no moments, and the values are for another. DFT often gives a metal weak moments that the real one lacks, so this one's may not be real.", "No state is clearly lower than this one, of those found from 11 collinear starts. The list's distances and energies, per Sc, are from rougher runs with fewer k-points, on the structure relaxed from parallel spins. With the two compared states relaxed and with the full k-points, the best other state lies 3.0 meV per Sc higher. One rougher run, whose opposed spins are slight within the atomic spheres, ended 3.4 meV per Sc above parallel spins, and isn't counted among the other states."]}}